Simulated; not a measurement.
{"formula": "C12H14CuN4O5", "space_group": "C2", "property": "infrared spectrum", "method": {"name": "r²SCAN+rVV10, from the harmonic vibrations at Γ and the Born charges, with those charges from Berry phases, and with the electronic permittivity in HSE06", "program": "dft", "known_error": "In our tests of r²SCAN on 200 measured infrared and Raman lines of 41 crystals, half of the frequencies were within 1.6% and nine in ten within 7%, soft ones worst, but no intensity was compared with a measurement; none of those tests was on a magnet."}, "notes": ["In our tests HSE06's electronic permittivity was 5% below the measured one in MnO, and 7 to 25% below PBEsol+U's in four oxides.", "By symmetry, the optical modes are 52A + 53B, seen in both Raman and infrared spectra.", "Only a few kinds of bond are examined in naming a mode's motion, so it may also stretch others.", "The lines are at their harmonic, transverse frequencies. Stability away from Γ wasn't calculated. Intensities are areas, averaged over directions and for a mole of the formula as it's written. A relative one has the largest as 100. Brackets give the direction of the field that is absorbed. Only the main shares of the kinetic energy are given.", "Harmonic stretches of bonds to H lie several per cent above the real ones.", "The remaining notes are on the crystal's structure and ground state.", "r²SCAN binds monovalent Cu in oxides too weakly against divalent Cu and the metal, by about 0.1 eV for each Cu atom in our test against measurement. So it makes Cu₂O unstable against CuO and Cu, though the real one is stable.", "Without a U, the gap in r²SCAN+rVV10 of a compound with moments on an open d shell can be several times too narrow.", "r²SCAN+rVV10 can choose the wrong magnetic order, or give one to a crystal that really has none."], "structure": {"cell": {"a": 16.596, "b": 6.108, "c": 6.791, "beta": 107.47}, "sites": [["Cu", "2a", 0, 0.0114, 0], ["C", "4c", 0.0052, 0.8362, 0.3897], ["C", "4c", 0.1588, 0.7835, 0.0741], ["C", "4c", 0.1732, 0.1149, 0.2432], ["C", "4c", 0.2029, 0.3912, 0.7129], ["C", "4c", 0.2416, 0.5832, 0.6679], ["C", "4c", 0.2432, 0.7377, 0.156], ["O", "2a", 0, 0.3767, 0], ["O", "4c", 0.0122, 0.012, 0.7129], ["O", "4c", 0.0286, 0.6616, 0.3305], ["N", "4c", 0.1197, 0.3572, 0.6368], ["N", "4c", 0.1228, 0.9699, 0.1138], ["H", "4c", 0.0082, 0.4734, 0.1185], ["H", "4c", 0.0826, 0.4661, 0.5364], ["H", "4c", 0.0916, 0.2222, 0.673], ["H", "4c", 0.1171, 0.6672, 0.972], ["H", "4c", 0.1427, 0.2625, 0.2731], ["H", "4c", 0.2042, 0.7073, 0.5667], ["H", "4c", 0.2319, 0.0846, 0.8814]], "relaxed_in": "r²SCAN+rVV10", "starting_structure": "a measured one from the Crystallography Open Database"}, "values": {"infrared_active_lines": 105, "strongest_line_cm-1": 3359, "its_intensity_km_per_mol": 3178, "total_intensity_km_per_mol": 16119, "highest_polar_longitudinal_frequency_cm-1": 3589, "lines": [{"frequency_cm-1": 76, "symmetry": "B (⊥ b)", "relative_intensity": 0, "raman_active": true, "kinetic_energy": "O 48%, C 34%"}, {"frequency_cm-1": 91, "symmetry": "A (∥ b)", "relative_intensity": 0, "raman_active": true, "kinetic_energy": "C 50%, N 25%", "motion": "turns C₅H₆N₂ groups"}, {"frequency_cm-1": 95, "symmetry": "A (∥ b)", "relative_intensity": 0, "raman_active": true, "kinetic_energy": "O 34%, C 27%, N 20%"}, {"frequency_cm-1": 97, "symmetry": "B (⊥ b)", "relative_intensity": 0, "raman_active": true, "kinetic_energy": "C 28%, O 28%, N 27%"}, {"frequency_cm-1": 109, "symmetry": "A (∥ b)", "relative_intensity": 0, "raman_active": true, "kinetic_energy": "C 37%, O 28%, N 27%"}, {"frequency_cm-1": 113, "symmetry": "B (⊥ b)", "relative_intensity": 0, "raman_active": true, "kinetic_energy": "O 72%"}, {"frequency_cm-1": 126, "symmetry": "B (⊥ b)", "relative_intensity": 0, "raman_active": true, "kinetic_energy": "C 40%, O 34%, N 19%"}, {"frequency_cm-1": 126, "symmetry": "A (∥ b)", "relative_intensity": 0, "raman_active": true, "kinetic_energy": "C 41%, O 30%, N 17%"}, {"frequency_cm-1": 133, "symmetry": "B (⊥ b)", "relative_intensity": 0, "raman_active": true, "kinetic_energy": "O 45%, C 38%"}, {"frequency_cm-1": 140, "symmetry": "A (∥ b)", "relative_intensity": 0, "raman_active": true, "kinetic_energy": "O 45%, C 41%"}, {"frequency_cm-1": 147, "symmetry": "B (⊥ b)", "relative_intensity": 0, "raman_active": true, "kinetic_energy": "C 47%, O 18%", "motion": "turns C₅H₆N₂ groups"}, {"frequency_cm-1": 152, "symmetry": "A (∥ b)", "relative_intensity": 0, "raman_active": true, "kinetic_energy": "O 28%, N 28%, C 24%"}, {"frequency_cm-1": 160, "symmetry": "B (⊥ b)", "relative_intensity": 0, "raman_active": true, "kinetic_energy": "C 46%, N 27%", "motion": "turns C₅H₆N₂ groups"}, {"frequency_cm-1": 170, "symmetry": "A (∥ b)", "relative_intensity": 0, "raman_active": true, "kinetic_energy": "C 64%, N 27%", "motion": "shifts C₅H₆N₂ groups"}, {"frequency_cm-1": 191, "symmetry": "B (⊥ b)", "relative_intensity": 0, "raman_active": true, "kinetic_energy": "C 34%, O 32%, N 26%"}, {"frequency_cm-1": 206, "symmetry": "B (⊥ b)", "relative_intensity": 2, "raman_active": true, "kinetic_energy": "O 53%, C 27%"}, {"frequency_cm-1": 215, "symmetry": "A (∥ b)", "relative_intensity": 1, "raman_active": true, "kinetic_energy": "O 47%, C 39%"}, {"frequency_cm-1": 216, "symmetry": "B (⊥ b)", "relative_intensity": 0, "raman_active": true, "kinetic_energy": "O 73%", "motion": "shifts H₂O groups"}, {"frequency_cm-1": 234, "symmetry": "A (∥ b)", "relative_intensity": 1, "raman_active": true, "kinetic_energy": "Cu 33%, C 28%, N 19%"}, {"frequency_cm-1": 272, "symmetry": "A (∥ b)", "relative_intensity": 0, "raman_active": true, "kinetic_energy": "O 83%", "motion": "shifts H₂O groups"}, {"frequency_cm-1": 277, "symmetry": "B (⊥ b)", "relative_intensity": 0, "raman_active": true, "kinetic_energy": "Cu 33%, C 26%, N 22%"}, {"frequency_cm-1": 289, "symmetry": "A (∥ b)", "relative_intensity": 0, "raman_active": true, "kinetic_energy": "N 42%, C 34%, O 15%", "motion": "bends C₅H₆N₂ groups"}, {"frequency_cm-1": 291, "symmetry": "B (⊥ b)", "relative_intensity": 0, "raman_active": true, "kinetic_energy": "Cu 36%, N 28%, C 27%"}, {"frequency_cm-1": 297, "symmetry": "B (⊥ b)", "relative_intensity": 5, "raman_active": true, "kinetic_energy": "Cu 42%, O 37%"}, {"frequency_cm-1": 367, "symmetry": "A (∥ b)", "relative_intensity": 1, "raman_active": true, "kinetic_energy": "O 87%", "motion": "bends C₂O₄ groups"}, {"frequency_cm-1": 414, "symmetry": "B (⊥ b)", "relative_intensity": 0, "raman_active": true, "kinetic_energy": "C 70%, H 29%", "motion": "bends C₅H₆N₂ groups"}, {"frequency_cm-1": 418, "symmetry": "A (∥ b)", "relative_intensity": 0, "raman_active": true, "kinetic_energy": "C 71%, H 27%", "motion": "bends C₅H₆N₂ groups"}, {"frequency_cm-1": 430, "symmetry": "B (⊥ b)", "relative_intensity": 0, "raman_active": true, "kinetic_energy": "N 35%, C 34%, H 30%", "motion": "bends C₅H₆N₂ groups"}, {"frequency_cm-1": 437, "symmetry": "A (∥ b)", "relative_intensity": 0, "raman_active": true, "kinetic_energy": "N 37%, C 32%, H 28%", "motion": "bends C₅H₆N₂ groups"}, {"frequency_cm-1": 453, "symmetry": "B (⊥ b)", "relative_intensity": 2, "raman_active": true, "kinetic_energy": "O 64%, C 30%", "motion": "bends C₂O₄ groups"}, {"frequency_cm-1": 502, "symmetry": "A (∥ b)", "relative_intensity": 0, "raman_active": true, "kinetic_energy": "O 85%", "motion": "bends C₂O₄ groups"}, {"frequency_cm-1": 514, "symmetry": "B (⊥ b)", "relative_intensity": 13, "raman_active": true, "kinetic_energy": "H 93%", "motion": "turns H₂O groups"}, {"frequency_cm-1": 520, "symmetry": "A (∥ b)", "relative_intensity": 0, "raman_active": true, "kinetic_energy": "C 40%, H 34%, N 24%", "motion": "bends C₅H₆N₂ groups"}, {"frequency_cm-1": 529, "symmetry": "B (⊥ b)", "relative_intensity": 0, "raman_active": true, "kinetic_energy": "C 41%, H 35%, N 24%", "motion": "bends C₅H₆N₂ groups"}, {"frequency_cm-1": 574, "symmetry": "A (∥ b)", "relative_intensity": 0, "raman_active": true, "kinetic_energy": "N 42%, C 39%, H 16%", "motion": "bends C₅H₆N₂ groups"}, {"frequency_cm-1": 579, "symmetry": "A (∥ b)", "relative_intensity": 2, "raman_active": true, "kinetic_energy": "H 85%"}, {"frequency_cm-1": 582, "symmetry": "B (⊥ b)", "relative_intensity": 1, "raman_active": true, "kinetic_energy": "N 45%, C 44%", "motion": "bends C₅H₆N₂ groups"}, {"frequency_cm-1": 638, "symmetry": "B (⊥ b)", "relative_intensity": 14, "raman_active": true, "kinetic_energy": "H 90%", "motion": "turns H₂O groups"}, {"frequency_cm-1": 652, "symmetry": "B (⊥ b)", "relative_intensity": 8, "raman_active": true, "kinetic_energy": "H 89%", "motion": "bends C₅H₆N₂ groups"}, {"frequency_cm-1": 660, "symmetry": "A (∥ b)", "relative_intensity": 3, "raman_active": true, "kinetic_energy": "H 68%, C 27%", "motion": "bends C₅H₆N₂ groups"}, {"frequency_cm-1": 676, "symmetry": "B (⊥ b)", "relative_intensity": 0, "raman_active": true, "kinetic_energy": "C 86%", "motion": "bends C₅H₆N₂ groups"}, {"frequency_cm-1": 679, "symmetry": "B (⊥ b)", "relative_intensity": 3, "raman_active": true, "kinetic_energy": "C 52%, O 46%", "motion": "bends C₂O₄ groups"}, {"frequency_cm-1": 681, "symmetry": "A (∥ b)", "relative_intensity": 2, "raman_active": true, "kinetic_energy": "C 62%, H 33%", "motion": "bends C₅H₆N₂ groups"}, {"frequency_cm-1": 741, "symmetry": "A (∥ b)", "relative_intensity": 0, "raman_active": true, "kinetic_energy": "C 54%, H 24%, N 22%", "motion": "bends C₅H₆N₂ groups"}, {"frequency_cm-1": 747, "symmetry": "B (⊥ b)", "relative_intensity": 0, "raman_active": true, "kinetic_energy": "C 57%, H 23%, N 19%", "motion": "bends C₅H₆N₂ groups"}, {"frequency_cm-1": 759, "symmetry": "B (⊥ b)", "relative_intensity": 0, "raman_active": true, "kinetic_energy": "H 78%", "motion": "bends C₅H₆N₂ groups"}, {"frequency_cm-1": 764, "symmetry": "A (∥ b)", "relative_intensity": 0, "raman_active": true, "kinetic_energy": "H 96%", "motion": "bends C₅H₆N₂ groups"}, {"frequency_cm-1": 785, "symmetry": "B (⊥ b)", "relative_intensity": 11, "raman_active": true, "kinetic_energy": "O 54%, C 22%, H 22%", "motion": "bends C₂O₄ groups"}, {"frequency_cm-1": 838, "symmetry": "A (∥ b)", "relative_intensity": 0, "raman_active": true, "kinetic_energy": "H 51%, C 46%", "motion": "bends C₅H₆N₂ groups"}, {"frequency_cm-1": 838, "symmetry": "B (⊥ b)", "relative_intensity": 3, "raman_active": true, "kinetic_energy": "H 56%, C 42%", "motion": "bends C₅H₆N₂ groups"}, {"frequency_cm-1": 851, "symmetry": "A (∥ b)", "relative_intensity": 0, "raman_active": true, "kinetic_energy": "C 85%", "motion": "bends C₂O₄ groups"}, {"frequency_cm-1": 859, "symmetry": "A (∥ b)", "relative_intensity": 0, "raman_active": true, "kinetic_energy": "H 72%, C 25%", "motion": "bends C₅H₆N₂ groups"}, {"frequency_cm-1": 870, "symmetry": "A (∥ b)", "relative_intensity": 0, "raman_active": true, "kinetic_energy": "C 60%, H 20%, N 20%", "motion": "stretches C–C symmetrically"}, {"frequency_cm-1": 870, "symmetry": "B (⊥ b)", "relative_intensity": 0, "raman_active": true, "kinetic_energy": "C 64%, N 20%, H 16%", "motion": "stretches C–C symmetrically"}, {"frequency_cm-1": 875, "symmetry": "B (⊥ b)", "relative_intensity": 0, "raman_active": true, "kinetic_energy": "H 79%, C 20%", "motion": "bends C₅H₆N₂ groups"}, {"frequency_cm-1": 903, "symmetry": "A (∥ b)", "relative_intensity": 0, "raman_active": true, "kinetic_energy": "O 69%, C 29%", "motion": "stretches C–C"}, {"frequency_cm-1": 965, "symmetry": "B (⊥ b)", "relative_intensity": 0, "raman_active": true, "kinetic_energy": "H 76%, C 23%", "motion": "bends C₅H₆N₂ groups"}, {"frequency_cm-1": 966, "symmetry": "A (∥ b)", "relative_intensity": 0, "raman_active": true, "kinetic_energy": "H 76%, C 24%", "motion": "bends C₅H₆N₂ groups"}, {"frequency_cm-1": 990, "symmetry": "B (⊥ b)", "relative_intensity": 0, "raman_active": true, "kinetic_energy": "H 73%, C 27%", "motion": "bends C₅H₆N₂ groups"}, {"frequency_cm-1": 990, "symmetry": "A (∥ b)", "relative_intensity": 0, "raman_active": true, "kinetic_energy": "H 72%, C 28%", "motion": "bends C₅H₆N₂ groups"}, {"frequency_cm-1": 1035, "symmetry": "A (∥ b)", "relative_intensity": 0, "raman_active": true, "kinetic_energy": "C 56%, N 34%", "motion": "bends C₅H₆N₂ groups"}, {"frequency_cm-1": 1042, "symmetry": "B (⊥ b)", "relative_intensity": 2, "raman_active": true, "kinetic_energy": "C 58%, N 32%", "motion": "bends C₅H₆N₂ groups"}, {"frequency_cm-1": 1067, "symmetry": "B (⊥ b)", "relative_intensity": 0, "raman_active": true, "kinetic_energy": "H 62%, C 26%", "motion": "bends C₅H₆N₂ groups"}, {"frequency_cm-1": 1071, "symmetry": "A (∥ b)", "relative_intensity": 0, "raman_active": true, "kinetic_energy": "H 52%, C 31%, N 16%", "motion": "bends C₅H₆N₂ groups"}, {"frequency_cm-1": 1075, "symmetry": "A (∥ b)", "relative_intensity": 0, "raman_active": true, "kinetic_energy": "H 52%, C 31%, N 18%", "motion": "bends C₅H₆N₂ groups"}, {"frequency_cm-1": 1076, "symmetry": "B (⊥ b)", "relative_intensity": 3, "raman_active": true, "kinetic_energy": "H 41%, C 34%, N 25%"}, {"frequency_cm-1": 1134, "symmetry": "B (⊥ b)", "relative_intensity": 0, "raman_active": true, "kinetic_energy": "H 80%", "motion": "bends C₅H₆N₂ groups"}, {"frequency_cm-1": 1137, "symmetry": "A (∥ b)", "relative_intensity": 0, "raman_active": true, "kinetic_energy": "H 81%", "motion": "bends C₅H₆N₂ groups"}, {"frequency_cm-1": 1225, "symmetry": "B (⊥ b)", "relative_intensity": 9, "raman_active": true, "kinetic_energy": "H 79%, C 21%", "motion": "bends C₅H₆N₂ groups"}, {"frequency_cm-1": 1236, "symmetry": "A (∥ b)", "relative_intensity": 0, "raman_active": true, "kinetic_energy": "H 79%, C 21%", "motion": "bends C₅H₆N₂ groups"}, {"frequency_cm-1": 1331, "symmetry": "B (⊥ b)", "relative_intensity": 19, "raman_active": true, "kinetic_energy": "O 50%, C 45%", "motion": "stretches C–O symmetrically"}, {"frequency_cm-1": 1339, "symmetry": "B (⊥ b)", "relative_intensity": 5, "raman_active": true, "kinetic_energy": "C 46%, N 34%", "motion": "stretches C–N antisymmetrically"}, {"frequency_cm-1": 1342, "symmetry": "A (∥ b)", "relative_intensity": 4, "raman_active": true, "kinetic_energy": "C 47%, N 37%, H 17%", "motion": "stretches C–N antisymmetrically"}, {"frequency_cm-1": 1366, "symmetry": "B (⊥ b)", "relative_intensity": 0, "raman_active": true, "kinetic_energy": "H 78%, C 17%", "motion": "bends C₅H₆N₂ groups"}, {"frequency_cm-1": 1367, "symmetry": "A (∥ b)", "relative_intensity": 0, "raman_active": true, "kinetic_energy": "H 77%, C 17%", "motion": "bends C₅H₆N₂ groups"}, {"frequency_cm-1": 1395, "symmetry": "A (∥ b)", "relative_intensity": 0, "raman_active": true, "kinetic_energy": "C 48%, H 39%"}, {"frequency_cm-1": 1398, "symmetry": "B (⊥ b)", "relative_intensity": 2, "raman_active": true, "kinetic_energy": "C 47%, H 40%"}, {"frequency_cm-1": 1421, "symmetry": "A (∥ b)", "relative_intensity": 2, "raman_active": true, "kinetic_energy": "C 63%, O 37%", "motion": "stretches C–O symmetrically"}, {"frequency_cm-1": 1488, "symmetry": "A (∥ b)", "relative_intensity": 0, "raman_active": true, "kinetic_energy": "C 75%, H 22%", "motion": "stretches C–C antisymmetrically"}, {"frequency_cm-1": 1493, "symmetry": "B (⊥ b)", "relative_intensity": 0, "raman_active": true, "kinetic_energy": "C 75%, H 21%", "motion": "stretches C–C antisymmetrically"}, {"frequency_cm-1": 1546, "symmetry": "B (⊥ b)", "relative_intensity": 7, "raman_active": true, "kinetic_energy": "C 59%, H 30%"}, {"frequency_cm-1": 1555, "symmetry": "A (∥ b)", "relative_intensity": 0, "raman_active": true, "kinetic_energy": "C 63%, H 26%"}, {"frequency_cm-1": 1565, "symmetry": "A (∥ b)", "relative_intensity": 0, "raman_active": true, "kinetic_energy": "C 73%"}, {"frequency_cm-1": 1566, "symmetry": "B (⊥ b)", "relative_intensity": 0, "raman_active": true, "kinetic_energy": "C 77%", "motion": "stretches C–C"}, {"frequency_cm-1": 1608, "symmetry": "B (⊥ b)", "relative_intensity": 12, "raman_active": true, "kinetic_energy": "C 68%, O 24%", "motion": "stretches C–O antisymmetrically"}, {"frequency_cm-1": 1624, "symmetry": "A (∥ b)", "relative_intensity": 51, "raman_active": true, "kinetic_energy": "C 64%, O 24%", "motion": "stretches C–O antisymmetrically"}, {"frequency_cm-1": 1651, "symmetry": "A (∥ b)", "relative_intensity": 16, "raman_active": true, "kinetic_energy": "C 81%"}, {"frequency_cm-1": 1659, "symmetry": "A (∥ b)", "relative_intensity": 0, "raman_active": true, "kinetic_energy": "H 87%", "motion": "bends H₂O groups"}, {"frequency_cm-1": 1663, "symmetry": "B (⊥ b)", "relative_intensity": 35, "raman_active": true, "kinetic_energy": "C 81%"}, {"frequency_cm-1": 1673, "symmetry": "B (⊥ b)", "relative_intensity": 13, "raman_active": true, "kinetic_energy": "H 75%", "motion": "bends C₅H₆N₂ groups"}, {"frequency_cm-1": 1703, "symmetry": "A (∥ b)", "relative_intensity": 0, "raman_active": true, "kinetic_energy": "H 78%", "motion": "bends C₅H₆N₂ groups"}, {"frequency_cm-1": 3168, "symmetry": "A (∥ b)", "relative_intensity": 0, "raman_active": true, "kinetic_energy": "H 92%", "motion": "stretches C–H"}, {"frequency_cm-1": 3168, "symmetry": "B (⊥ b)", "relative_intensity": 0, "raman_active": true, "kinetic_energy": "H 92%", "motion": "stretches C–H"}, {"frequency_cm-1": 3170, "symmetry": "B (⊥ b)", "relative_intensity": 0, "raman_active": true, "kinetic_energy": "H 92%", "motion": "stretches C–H"}, {"frequency_cm-1": 3170, "symmetry": "A (∥ b)", "relative_intensity": 0, "raman_active": true, "kinetic_energy": "H 92%", "motion": "stretches C–H"}, {"frequency_cm-1": 3185, "symmetry": "B (⊥ b)", "relative_intensity": 0, "raman_active": true, "kinetic_energy": "H 91%", "motion": "stretches C–H"}, {"frequency_cm-1": 3185, "symmetry": "A (∥ b)", "relative_intensity": 0, "raman_active": true, "kinetic_energy": "H 91%", "motion": "stretches C–H"}, {"frequency_cm-1": 3195, "symmetry": "B (⊥ b)", "relative_intensity": 0, "raman_active": true, "kinetic_energy": "H 91%", "motion": "stretches C–H"}, {"frequency_cm-1": 3196, "symmetry": "A (∥ b)", "relative_intensity": 0, "raman_active": true, "kinetic_energy": "H 91%", "motion": "stretches C–H"}, {"frequency_cm-1": 3359, "symmetry": "B (⊥ b)", "relative_intensity": 100, "raman_active": true, "kinetic_energy": "H 95%", "motion": "stretches N–H symmetrically"}, {"frequency_cm-1": 3373, "symmetry": "A (∥ b)", "relative_intensity": 3, "raman_active": true, "kinetic_energy": "H 95%", "motion": "stretches N–H symmetrically"}, {"frequency_cm-1": 3500, "symmetry": "A (∥ b)", "relative_intensity": 46, "raman_active": true, "kinetic_energy": "H 90%", "motion": "stretches N–H antisymmetrically"}, {"frequency_cm-1": 3502, "symmetry": "B (⊥ b)", "relative_intensity": 21, "raman_active": true, "kinetic_energy": "H 90%", "motion": "stretches N–H antisymmetrically"}, {"frequency_cm-1": 3544, "symmetry": "A (∥ b)", "relative_intensity": 36, "raman_active": true, "kinetic_energy": "H 96%", "motion": "stretches O–H symmetrically"}, {"frequency_cm-1": 3580, "symmetry": "B (⊥ b)", "relative_intensity": 33, "raman_active": true, "kinetic_energy": "H 92%", "motion": "stretches O–H antisymmetrically"}]}, "ground_state": {"method": "r²SCAN+rVV10", "program": "dft", "energy_above_hull_meV_per_atom": 169, "magnetic_order": "antiferromagnetic"}, "notes_on_the_results": {"notes": ["The Born charges, as means over directions and each element's atoms, are 1.94 for Cu, 0.39 for C, −1.38 for O, −1.01 for N and 0.31 for H. A line's dipole needn't follow from the mean Born charges, since their principal values run from 1.34 to 2.41 for Cu, from −1.01 to 2.84 for C, from −2.35 to −0.58 for O, from −2.37 to −0.28 for N and from −0.07 to 1.22 for H."]}, "run_times": {"this_property": ["r²SCAN+rVV10 finite-difference Γ-point phonons with their ground state (72 atoms, 30 k-points, spin-polarised): 56 min on 16 vCPUs (AMD EPYC).", "r²SCAN+rVV10 single point with Berry-phase polarisation, 109 runs (72 atoms, 75 k-points, spin-polarised): 48 s to 5.8 min each on 16 vCPUs, summing to 3.7 h.", "HSE06 single point (72 atoms, 9 k-points, spin-polarised): 80 s on 16 vCPUs (AMD EPYC).", "HSE06 DFPT permittivity and Born charges with their ground state (72 atoms, 9 k-points, further k-points of its own for the field's response, spin-polarised): 5.2 min on 32 vCPUs (AMD EPYC).", "Together these used 77 vCPU-hours."]}}